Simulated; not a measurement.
{"material": "amorphous B₅₇Si₂₃Al₂₀ oxide", "family": "silicate glasses and oxynitrides", "design": {"base": "B", "second": "Si", "second_percent": 23, "third": "Al", "third_percent": 20, "fourth": null, "fourth_percent": 0, "nitrogen": 0}, "nominal_atomic_percent": {"Al": 7.65, "B": 21.8, "O": 61.76, "Si": 8.8}, "method": "The learned potential PET-MAD-S 1.6 cooled 6 melts of about 102 atoms (starting temperature 4000 to 4500 K) at 110 to 120 K/ps, with its pressure corrected to DFT's, to 45% of their starting temperature, and then to 300 K in a few ps. r²SCAN+rVV10 then relaxed each glass's atoms and volume at 0 K. Springs kept the hot anions from pairing. So fast a quench leaves more disorder than a real glass has, and the composition may really crystallise or unmix. VASP then calculated the cells in r²SCAN+rVV10 at one k-point, without spin. A cell counts as relaxed if no force is over 0.15 eV/Å. A learned potential proposes how the ions follow a strain or a field, and directions in which it slides are pinned. That can leave one cell's modulus a fifth too high. The moduli are Voigt's averages, an upper bound. Neighbours are counted within 1.32 times the cation's usual distance to its three nearest anions, and their means are over the cations. The mean bond length averages each kind of bond's median. The formation energy is from the elements' crystals and molecules, whose runs had their own cutoff and k-meshes, with no correction. The electrons' responses are plain r²SCAN's. The spectrum is of independent electrons on a finer mesh, with the empty bands raised by HSE06's shift. Tauc's line is fitted where α is 30,000 to 200,000 per cm, and no gap is given where it ends well below the cells' lowest transitions. The index is at 633 nm, from ε∞ in a finite field, with that spectrum's dispersion.", "check_against_measurements": {"summary": "Against measurements on dense films and bulk glasses of oxides and oxynitrides, this method's mean error, and its root-mean-square error in a change, were: density 1% low and 5% (45 cases); Young's modulus 18% low and 21% (29 cases); index 1% high and 3% (34 cases); dielectric constant κ 3% low and 37% (76 cases); Tauc gap 13% low and 23% (31 cases, and 1 with no value). Over amorphous materials of all sorts, they were 1% high and 2% for 50 bond lengths, and 1% high and 13% for 53 coordination numbers. No formation energy or thermal conductivity was compared.", "properties": {"density": {"bar": "met", "least_change_taken_as_resolved": "12%"}, "Young's modulus": {"bar": "missed, with an error in a change of 21% (23% among films), against a bar of 11% and 64% for predicting no change", "least_change_taken_as_resolved": "26%"}, "refractive index": {"bar": "missed, with an error in a change of 4.1% among films, against a bar of 3.5% and 19% for predicting no change", "least_change_taken_as_resolved": "7%"}, "dielectric constant κ": {"bar": "missed, with an error in a change of 37% (45% among films), against a bar of 15% and 90% for predicting no change", "least_change_taken_as_resolved": "57%"}, "Tauc gap": {"bar": "missed, with an error in a change of 23%, against a bar of 9% and 39% for predicting no change", "least_change_taken_as_resolved": "26%"}, "mean bond length": {"bar": "missed, with an error in a change of 2.7% among films, against a bar of 2% and 22% for predicting no change", "least_change_taken_as_resolved": "4%"}, "mean coordination number": {"bar": "missed, with an error in a change of 13% (15% among films), against a bar of 10% and 69% for predicting no change", "least_change_taken_as_resolved": "17%"}}}, "density_g_per_cm3": {"mean": 2.143, "standard_error": 0.034, "cells": 6}, "youngs_modulus_gpa": {"mean": 45.129, "standard_error": 2.246, "cells": 6}, "refractive_index": {"mean": 1.505, "standard_error": 0.005, "cells": 4}, "static_dielectric_constant": {"mean": 4.315, "standard_error": 0.048, "cells": 4}, "tauc_gap_ev": {"mean": 7.48, "standard_error": 0.041, "cells": 4}, "mean_coordination": {"mean": 3.504, "standard_error": 0.022, "cells": 6}, "mean_bond_length_angstrom": {"mean": 1.53, "standard_error": 0.003, "cells": 6}, "formation_energy_ev_per_atom": {"mean": -2.737, "standard_error": 0.007, "cells": 6}, "reuss_lower_bound_on_youngs_modulus_gpa": 34.032, "neighbours": {"Al": {"O": {"number": 4.277, "median_distance_angstrom": 1.761}}, "B": {"O": {"number": 3.023, "median_distance_angstrom": 1.367}}, "O": {"Al": {"number": 0.532, "median_distance_angstrom": 1.761}, "B": {"number": 1.063, "median_distance_angstrom": 1.367}, "Si": {"number": 0.574, "median_distance_angstrom": 1.62}}, "Si": {"O": {"number": 4.019, "median_distance_angstrom": 1.62}}}, "spectrum": {"note": "Near and below the gap it includes the defect states that so fast a quench leaves.", "photon_energy_ev": [6.5, 7.0, 7.5, 8.0, 8.5, 9.0, 9.5, 10.0, 10.5], "epsilon_2": [0.001, 0.007, 0.039, 0.112, 0.257, 0.598, 1.148, 1.604, 1.93]}, "notes_on_the_results": {"remarks": ["HSE06's highest filled and lowest empty levels at Γ, which may be a defect's, lie 6.53, 6.55, 6.94, 6.49 eV apart in the cells. It puts the six levels on each side of the gap 1.15 eV further apart, on average, than r²SCAN does.", "Tauc's line is fitted to the cells' mean r²SCAN spectrum of independent electrons, raised by that much, where α is 30,000 to 200,000 cm⁻¹. α first reaches 10,000 cm⁻¹ at 7.60 eV and 100,000 cm⁻¹ at 8.75 eV.", "The cells' own indices are 1.492, 1.516, 1.508, 1.502, and those cells' mean density is 2.188 g/cm³."]}, "run_times": ["melt and quench on the learned potential PET-MAD-S 1.6 (with VASP's single points, to correct its pressure), 6 runs (102 atoms): 5,648 to 7,483 s each on 4 vCPUs (AMD EPYC).", "r²SCAN+rVV10 relaxation in VASP, 6 runs (102 atoms): 296 to 433 s each on 16 vCPUs (AMD EPYC, Intel Xeon).", "r²SCAN response to a field in VASP, 4 runs (102 atoms): 824 to 3,553 s each on 16 vCPUs (AMD EPYC, Intel Xeon).", "r²SCAN+rVV10 force constants in VASP, 4 runs (102 atoms): 397 to 867 s each on 16 vCPUs (AMD EPYC).", "r²SCAN+rVV10 elastic constants in VASP, 6 runs (102 atoms): 820 to 1,122 s each on 16 vCPUs (AMD EPYC, Intel Xeon).", "HSE06 levels in VASP, 4 runs (102 atoms): 105 to 162 s each on 16 vCPUs (AMD EPYC).", "r²SCAN optical spectrum in VASP, 4 runs (102 atoms): 486 to 555 s each on 16 vCPUs (AMD EPYC).", "r²SCAN response to a field in VASP (again, by damped steps, as the Born charges had missed their sum rule), 2 runs (102 atoms): 1,137 to 1,705 s each on 16 vCPUs (AMD EPYC)."]}